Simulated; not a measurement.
{"reaction": "[CuI]2 → 2 CuI", "what": "Splitting the dimer of copper monoiodide, in the gas", "about": "Each species is calculated as one uncharged molecule in vacuum, in its lowest form found, whatever its form in a real solid, liquid or vapour. Molecules are chosen to fill series, and some have never been made.", "series": ["Splitting the dimer of MI, in the gas", "Splitting the dimer of CuZ, in the gas"], "method": {"program": "The DFT code, in Gaussian basis sets, with all electrons and scalar relativity (X2C).", "structures": "Shapes, conformers and spins were searched with the learned potential OrbMol-v2. The lowest few of each spin were then relaxed in PBE0-D3(BJ), which also gave the harmonic vibrations. That used x2c-TZVPPall on C and H, and the energies' basis on other atoms.", "energies": "Single points on those structures, each with a search for lower electronic states, in x2c-TZVPPall (quadruple zeta from K on) with added diffuse functions, and with no counterpoise correction. Open shells are unrestricted, and so is a singlet where that lowers it. Each species has the spin that is lowest in ωB97M-V, which is the main method. ωB97M(2) is a double hybrid. Its second-order term can fail badly for a partly filled d shell, above all in the first row.", "CCSD(T)": "On restricted Hartree–Fock orbitals, in x2c-TZVPPall, plus MP2's change on going to x2c-QZVPPall with added diffuse functions. Hf to Hg instead have cc-pwCVTZ-PP and cc-pwCVQZ-PP, with core potentials. The valence is correlated, with any shells just under it, and the rest is frozen. It isn't extrapolated to a complete basis.", "thermal_terms": "An ideal gas at 1 bar, of rigid rotors with PBE0-D3(BJ)'s unscaled harmonic vibrations. The entropy of modes under about 100 cm⁻¹ is damped by Grimme's formula. Only one conformer counts, so entropies and free energies of floppy molecules are rough. All the methods share these terms, and the spin–orbit shift.", "charges_and_bond_orders": "Intrinsic charges and spin populations come from the DFT code's own form of intrinsic atomic orbitals, and bond orders are Wiberg–Mayer indices in similar orbitals.", "spin_orbit_coupling": "Its shift is that of self-consistent two-component PBE0, in a triple-zeta basis with spin–orbit core potentials on heavy atoms. A light degenerate radical has its first-order lowering instead, and a free F, Cl or Br atom has its hydride's shift plus that lowering (an atom's from the DFT code's built-in PBE atom)."}, "check_against_measurements": "This reaction counts as unchecked, as the check had too few cases like it. On 20 measured enthalpies of splitting dimers (halides of Li, Na, K, Al, Ga, In, Sn and Fe, and Al2Me6), ωB97M-V is off by a mean of 5 kJ/mol (3.1%), and passes the marks that were set beforehand.", "check_of_the_search": "Of 139 random reactions that were searched again, with 2.5 times the effort and other random starts, 0 of 263 species and 2 of 32 saddles came out over 4 kJ/mol lower. The largest fall in a barrier was 41 kJ/mol (13%). The reaction enthalpies moved by a mean of 0.1 kJ/mol (0.04%). That leaves out 1 whose repeat hadn't ended.", "products_less_reactants": {"enthalpy_at_298_K_kJ_per_mol": {"ωB97M-V": 223.0, "PBE0-D3(BJ)": 227.4, "r²SCAN-D4": 247.0, "ωB97M(2)": 247.5, "CCSD(T)": 244.3}, "agreement": "The 5 values agree on its sign. They span 25 kJ/mol, or 11% of ωB97M-V's.", "its_parts_kJ_per_mol": {"ωB97M-V electronic energy": 226.9, "spin–orbit shift": -1.3, "PBE0-D3(BJ) zero-point energy": -2.3, "heating to 298 K": -0.3}, "PBE0-D3(BJ)_entropy_at_298_K_J_per_mol_K": 144, "ωB97M-V_Gibbs_energy_at_1_bar_kJ_per_mol": {"298 K": 180, "500 K": 150, "700 K": 120}, "D3(BJ)_dispersion's_part_of_PBE0's_value_kJ_per_mol": 12.4}, "ceilings_on_the_rate": {"method": "A rough ceiling, as no path was searched: the equilibrium constant, times the rate at which the two products would rejoin if every collision of hard spheres 5 Å across did so, and at most kT/h. A barrier to rejoining, a change of spin or the need to line up makes the real rate lower, perhaps by powers of ten. It's the forward rate alone, in the high-pressure limit, so a small molecule at a reactor's pressure can be far slower, and a surface far faster. The rates aren't checked against measurements, and an error of 10 kJ/mol changes one 8-fold at 300 °C. The methods share their entropies, whose error can be tenfold too, and isn't in the spread.", "200 °C": {"log10_of_the_rate_per_s": {"ωB97M-V": -7.7, "PBE0-D3(BJ)": -8.2, "r²SCAN-D4": -10.3, "ωB97M(2)": -10.4, "CCSD(T)": -10.0}, "spread_across_methods_in_powers_of_ten": 2.7, "in_ωB97M-V": {"set_by": "the products' parting", "ΔH_kJ_per_mol": 222, "log10_of_the_prefactor_of_exp(−ΔH/RT)_per_s": 16.8}}, "300 °C": {"log10_of_the_rate_per_s": {"ωB97M-V": -3.4, "PBE0-D3(BJ)": -3.8, "r²SCAN-D4": -5.6, "ωB97M(2)": -5.6, "CCSD(T)": -5.3}, "spread_across_methods_in_powers_of_ten": 2.2, "in_ωB97M-V": {"set_by": "the products' parting", "ΔH_kJ_per_mol": 221, "log10_of_the_prefactor_of_exp(−ΔH/RT)_per_s": 16.7}}, "400 °C": {"log10_of_the_rate_per_s": {"ωB97M-V": -0.4, "PBE0-D3(BJ)": -0.7, "r²SCAN-D4": -2.2, "ωB97M(2)": -2.3, "CCSD(T)": -2.0}, "spread_across_methods_in_powers_of_ten": 1.9, "in_ωB97M-V": {"set_by": "the products' parting", "ΔH_kJ_per_mol": 220, "log10_of_the_prefactor_of_exp(−ΔH/RT)_per_s": 16.7}}}, "species": [{"species": "[CuI]2", "name": "copper monoiodide dimer", "formula": "Cu2I2", "spin": "singlet", "spins_tried": ["singlet", "quintet"], "starts_relaxed": {"by the learned potential": 54, "by DFT, until clearly higher": 3}, "in_PBE0-D3(BJ)": {"bonds_to_the_centre": [{"ligand": "I", "count": 2, "binds": "bridging", "distances_Å": {"Cu–I": [2.507, 2.508]}, "sum_of_those_bonds'_orders": 0.82, "ligand's_intrinsic_charge_e": -0.49}], "angles_degrees": {"I–Cu–I": [123]}, "distance_between_the_centres_Å": 2.388, "bond_order_between_the_centres": 0.1, "centre's_charge_e": {"intrinsic": 0.49, "Bader": 0.39}, "dipole_moment_D": 0.01, "highest_filled_level_eV": -6.96, "orbital_gap_eV": 5.1, "zero_point_energy_kJ_per_mol": 5.4, "entropy_at_298_K_J_per_mol_K": 368, "strongest_harmonic_infrared_bands_[cm⁻¹,km/mol]": [[111, 10], [221, 20]], "atoms_Å": "Cu 0.000 0.000 0.000; I 1.215 1.629 1.469; Cu 1.751 -0.820 1.402; I 0.532 -2.450 -0.062"}}, {"species": "CuI", "name": "copper monoiodide", "formula": "CuI", "spin": "singlet", "spins_tried": ["singlet", "triplet"], "starts_relaxed": {"by the learned potential": 14, "by DFT, until clearly higher": 2}, "in_PBE0-D3(BJ)": {"bonds_to_the_centre": [{"ligand": "I", "count": 1, "distances_Å": {"Cu–I": 2.343}, "bond_order": 0.83, "relaxed_force_constant_N_per_m": 172, "ligand's_intrinsic_charge_e": -0.48}], "centre's_charge_e": {"intrinsic": 0.48, "Bader": 0.39}, "dipole_moment_D": 4.34, "highest_filled_level_eV": -6.88, "orbital_gap_eV": 3.96, "zero_point_energy_kJ_per_mol": 1.6, "entropy_at_298_K_J_per_mol_K": 256, "strongest_harmonic_infrared_bands_[cm⁻¹,km/mol]": [[262, 6]], "atoms_Å": "Cu 0.000 0.000 0.000; I 0.062 0.869 2.175"}}], "notes_on_the_results": {"remarks": ["The dimer is bridged by 2 I."]}, "run_times": ["search over shapes, conformers and spins, with the learned potential OrbMol-v2, 2 runs (2 to 4 atoms): 10 to 46 s each on 4 vCPUs (AMD EPYC).", "PBE0-D3(BJ) relaxations and vibrations, in the DFT code (4 atoms): 662 s on 16 vCPUs (AMD EPYC).", "single points in four functionals, with PBE0's charges and bond orders, in the DFT code, 2 runs (2 to 4 atoms): 119 to 123 s each on 4 vCPUs (AMD EPYC).", "PBE0-D3(BJ) relaxations and vibrations, in the DFT code (2 atoms): 121 s on 4 vCPUs (AMD EPYC).", "PBE0 single points without and with spin–orbit coupling, in the DFT code, 2 runs (2 to 4 atoms): 11 to 17 s each on 4 vCPUs (AMD EPYC).", "CCSD(T) in a triple-zeta basis, and MP2 in a quadruple-zeta one, in the DFT code (4 atoms): 61 s on 16 vCPUs (AMD EPYC).", "CCSD(T) in a triple-zeta basis, and MP2 in a quadruple-zeta one, in the DFT code (2 atoms): 11 s on 4 vCPUs (AMD EPYC)."]}